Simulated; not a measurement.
{"film": "amorphous In–Ga–Zn oxide (In:Ga:Zn = 3:1:1)", "defect": "an oxygen vacancy", "method": "Plane-wave PAW DFT in VASP 6.6.1, with the potentials In_d, Ga_d_GW, Zn, O and H, at 450 eV, in a periodic amorphous cell of about 72 metal atoms, made self-consistent at the one k-point (¼, ¼, ¼). Each run begins with a rough one in PBEsol, which in a charged cell gives a BRMIX warning, as it starts from neutral atoms. Every run is a single point at a structure that r²SCAN relaxed in our DFT code, in a cell that a learned potential had quenched. A defect's structure is a minimum from a search about one site. It needn't be the lowest there, nor its charge the stable one. The cell has one defect for about 100 O, and a uniform background cancels any charge. Its O are matched to the perfect film's by the least movement, which also names any vacant site, and a distance from the defect is from the nearest of that site and its H. r²SCAN and LAK are meta-GGAs, and HSE06 is a screened hybrid. A quadrupole coupling, as NMR sees it, is C_Q = eQV_zz/h, where V_zz is the largest principal value in size of the electric field gradient at the nucleus, with the atoms at rest and no spin. η is that tensor's asymmetry, from 0 to 1, and near 1 the sign of C_Q means little. Q is 2.85783 for ²H, −25.58 for ¹⁷O, 772 for ¹¹⁵In, 107 for ⁷¹Ga and 122 for ⁶⁷Zn, in mb (Pyykkö, Mol. Phys. 116, 1328, 2018), the last good to 8%. The cores are frozen, so their polarisation is left out. The atoms described are any H, any hydroxyl's O, the nearest metal to any H on metal and, where electrons are trapped, the nearby metal or pair of metals whose spheres gain most s electrons in r²SCAN. Beside an H, those must also match the metals that hold the electrons in our DFT code. If that leaves no O or no metal, the most changed one is added, which is that within 4 Å whose 1s level the defect moves most, up or down. In, Ga and Zn count as bonded to O within 2.65, 2.35 and 2.5 Å, and to H within 2.45, 2.2 and 2.25, and H to O within 1.3.", "film's_making": "The film is modelled by 8 cubic, periodic and stoichiometric cells of 168 atoms, with no surface and no hydrogen of their own. A learned potential cooled each from a melt, at 10 K/ps from 1,900 to 700 K, at no pressure. r²SCAN relaxed the cells to zero pressure, though a cube keeps a shear stress of about 1 GPa, and aged them: it put a vacancy (neutral, and +2) or a proton at each O, or a hydride beside each metal atom, relaxed, undid that and relaxed again, and kept any form that was over 0.04 eV lower with no O–O or metal–metal bond. A wider search can still find lower ones. A sputtered or ALD film isn't made so, and its structure may differ.", "known_errors": "Against PySCF's r²SCAN with all electrons in 11 small molecules, the gradients at In, Ga and Zn were on average 10 to 12% too small with the usual potentials, and 2 to 4% with semicore ones, which free the next s and p shells. With either they were about 4% too small at O, and 3% too large at H. In four cells of amorphous InGaZnO₄, semicore potentials raised In's by 10%, Ga's by 9% and Zn's by 4%. No value here is corrected for that. In five defects' cells with the usual potentials, a cutoff of 600 eV or four k-points moved an element's in r²SCAN by under 1% on average. No larger cell was tried, and no second code has repeated a film.", "lab_check": "Against seven measured couplings of Zn, Ga and O in crystalline oxides and hydroxides, r²SCAN's median miss was 20%, which misses our bar of 15%, LAK's 20% and HSE06's 18%. r²SCAN's were 20 to 26% too small at three Ga, 43% at the one Zn, and up to 17% too large at three O. With semicore potentials, which we tried afterwards, its median miss was 18%. We found none at In or H, or in a film.", "series": "Quadrupole couplings: oxygen vacancies in amorphous In–Ga–Zn oxide (In:Ga:Zn = 3:1:1)", "cell": {"name": "cell 4, site 144", "atoms_with_no_defect": "In42 Ga14 Zn14 O98", "side_Å": 13.01, "film's_density_g/cm³": 6.27}, "charge": "+2", "metals_about_the_vacant_site_in_the_perfect_film": "InZn3", "atoms_within_4_Å_of_the_defect_or_described_below,_by_their_numbers_in_this_cell,_xyz_in_Å": "the vacant site: 0.00 0.00 0.00; Zn 56: 1.80 -0.21 1.27; Zn 57: -0.64 -1.02 -2.30; O 125: 2.62 0.43 -0.30; O 154: -1.35 -1.99 1.17; In 23: -1.47 0.02 2.24; O 117: 0.00 2.27 -1.43; O 92: 0.53 0.27 2.62; Zn 65: 1.66 2.15 -0.40; O 139: 1.01 -0.39 -2.95; O 80: -1.62 2.10 1.72; Zn 64: 2.58 -0.98 -1.80; O 103: -2.53 -0.75 -2.14; O 126: 2.14 -2.03 1.77; Zn 68: 0.96 1.58 -2.96; O 97: 1.52 2.93 1.37; O 102: -0.74 -2.97 -2.13; In 9: 0.33 -3.04 2.17; Ga 47: -3.85 -0.25 -0.99", "nuclei": [{"nucleus": "¹⁷O of atom 139", "is": "the most changed O within 4 Å", "neighbours_(and_how_many_O_each_metal_has)": "Zn at 1.89 Å (3 O), Zn at 1.97 Å (4 O), Zn at 2.04 Å (4 O), Zn at 2.12 Å (4 O)", "from_the_defect_Å": 3.14, "in_the_perfect_film": "Zn at 1.96 Å (4 O), Zn at 2.01 Å (4 O), Zn at 2.03 Å (4 O), Zn at 2.05 Å (4 O)", "moved_from_there_Å": 0.06, "in_the_perfect_film_in_r²SCAN": {"C_Q_MHz": -0.81, "η": 0.46}, "C_Q_MHz": {"r²SCAN": -1.25, "LAK": -1.23, "HSE06": -1.26}, "η": {"r²SCAN": 0.56, "LAK": 0.65, "HSE06": 0.52}}, {"nucleus": "⁶⁷Zn of atom 57", "is": "the most changed metal within 4 Å", "neighbours": "O at 1.89, 1.91 and 1.97 Å; nearest metal In at 2.92 Å", "from_the_defect_Å": 2.59, "in_the_perfect_film": "O at 1.96, 2.03, 2.03 and 2.04 Å; nearest metal Zn at 3.12 Å", "moved_from_there_Å": 0.64, "in_the_perfect_film_in_r²SCAN": {"C_Q_MHz": 20.6, "η": 0.44}, "C_Q_MHz": {"r²SCAN": 47.1, "LAK": 47.8, "HSE06": 47.8}, "η": {"r²SCAN": 0.5, "LAK": 0.48, "HSE06": 0.55}}], "other_atoms_within_4_Å": {"columns": "the atom (and its neighbours), its distance from the defect in Å, C_Q in MHz in the perfect film in r²SCAN, the same here in r²SCAN, LAK and HSE06, and η here in r²SCAN", "rows": ["Zn 56 (4 O, was 5 O) 2.21 17.8 31.6 32.2 32.2 0.72", "O 125 (InZn3) 2.67 2.26 2.09 2.09 2.11 0.37", "O 154 (In4) 2.67 2.79 3.91 3.62 4.12 0.43", "In 23 (5 O) 2.68 -169 -298 -296 -314 0.96", "O 117 (GaZn2) 2.68 4.88 -4.02 -3.74 -4.21 0.87", "O 92 (In2Zn2) 2.69 4.26 5.04 4.79 5.20 0.17", "Zn 65 (4 O) 2.74 26.0 25.5 26.0 25.9 0.07", "O 80 (In4) 3.16 2.52 -3.30 -3.16 -3.44 0.78", "Zn 64 (4 O) 3.30 -14.3 -16.1 -16.3 -16.8 0.13", "O 103 (InGaZn) 3.39 4.79 4.90 4.60 5.08 0.71", "O 126 (In2GaZn) 3.44 2.44 2.69 2.51 2.83 0.50", "Zn 68 (4 O) 3.49 25.1 38.0 38.5 38.3 0.37", "O 97 (In2Zn2) 3.58 1.93 -1.60 -1.52 -1.60 0.95", "O 102 (In3Zn) 3.73 2.62 2.83 2.62 2.90 0.51", "In 9 (5 O) 3.75 211 191 189 203 0.63", "Ga 47 (4 O) 3.99 -24.1 -18.8 -18.8 -19.8 0.75"]}, "run_times": ["r²SCAN ground state, with core levels and field gradients, in VASP, 2 runs (167 to 168 atoms): 731 to 842 s each on 16 vCPUs (AMD EPYC, Intel Xeon).", "LAK ground state, with core levels and field gradients, in VASP (167 atoms): 853 s on 16 vCPUs (AMD EPYC).", "HSE06 ground state, with core levels and field gradients, in VASP (167 atoms): 2,603 s on 16 vCPUs (Intel Xeon)."]}